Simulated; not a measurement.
{"series": "K on Zn's site in different crystals", "what_changes": "the host, in order of its band gap", "about": "These values are gathered from the members' own records, and the series may have further members that aren't given here. A pair of members is compared in the methods that have both. The methods disagree on it if two put it in opposite orders, each by more than any stated margin, and it's otherwise too close to tell if one is within that margin. Signs are counted likewise. A percentage is null where the mean size is within the margin. Agreement between methods doesn't show that they're right.", "quantities": [{"quantity": "the donor level, at which it stops being positive, in eV below the conduction-band bottom", "methods_and_checks": ["Each member is one guest atom in a supercell at one k-point, corrected for the cell's size, and usually by a larger cell in r²SCAN, which in narrow gaps has four. With VASP its structures were searched for in PBEsol and relaxed in r²SCAN, with rVV10 where that is named. The hybrids HSE06 and DD-RSH-CAM, in our DFT code, start mainly from those and from each other's, and r²SCAN's levels are set against HSE06's band edges, so the three aren't independent. Spin–orbit coupling is left out. Where an element has several sites, members may be on different ones. A value that isn't settled is left out, and the members' own records have further doubts. On 104 measured levels r²SCAN was 14% of the gap off on average, which passed our mark. It missed on 3d metals on a site and in Ge. On 105 measured levels HSE06 was 13% of the gap off on average, which passed our mark. It missed on 3d metals on a site, on interstitials and in Ge. On 98 measured levels DD-RSH-CAM was 16% of the gap off on average, which passed our mark. It missed on 3d metals on a site, on interstitials, in Ge, on single acceptors, on interstitial hydrogen and on 3d metals. The tests of the method as it's run here weren't blind: the calculation, and our rules for which values count, were refined after results on those cases had been seen, though nothing was fitted to them. In earlier blind tests against measurement, all three passed our mark on hydrogen and missed it on single donors, and r²SCAN passed it on 3d metals and missed it on single acceptors. A level in the gap is never negative, so the tally of signs says nothing here."], "members": [{"member": "ZnO (P6_3mc)", "note": "None is counted, though there may be one, in r²SCAN and HSE06. In DD-RSH-CAM a state came from a start with a further trapped hole, which r²SCAN wasn't given.", "DD-RSH-CAM": 2.71}, {"member": "ZnInGaO4 (R3m)", "note": "None is counted, though there may be one, in r²SCAN. In HSE06 and DD-RSH-CAM a state came from a start with a further trapped hole, which r²SCAN wasn't given.", "HSE06": 2.64, "DD-RSH-CAM": 2.74}, {"member": "ZnTe (F-43m)", "note": "It isn't settled in r²SCAN+rVV10.", "HSE06": 1.97, "DD-RSH-CAM": 2.25}, {"member": "ZnSe (F-43m)", "note": "It isn't settled in r²SCAN.", "HSE06": 1.97, "DD-RSH-CAM": 2.32}, {"member": "MgZn7Se8 (F-43m)", "note": "A spread carrier makes it less sure in HSE06. None is counted, though there may be one, in r²SCAN.", "HSE06": 2.26, "DD-RSH-CAM": 2.68}, {"member": "Zn2SnO4 (P4_122)", "note": "None is counted, though there may be one, in r²SCAN.", "HSE06": 2.75, "DD-RSH-CAM": 3.08}, {"member": "Zn4SeS3 (P-43m)", "note": "None is counted, though there may be one, in r²SCAN.", "HSE06": 2.64, "DD-RSH-CAM": 2.92}, {"member": "MgZnSe2 (P-4m2)", "note": "None is counted, though there may be one, in r²SCAN+rVV10.", "HSE06": 2.49, "DD-RSH-CAM": 2.9}, {"member": "MgZnO2 (Pmc2_1)", "note": "None is counted, though there may be one, in r²SCAN. In HSE06 and DD-RSH-CAM a state came from a start with a further trapped hole, which r²SCAN wasn't given.", "HSE06": 3.45, "DD-RSH-CAM": 3.72}, {"member": "ZnS (F-43m)", "note": "It is (+1/−1) in HSE06 and DD-RSH-CAM. It isn't settled in r²SCAN.", "HSE06": 2.71, "DD-RSH-CAM": 2.97}], "agreement": {"margin": 0.05, "HSE06 against DD-RSH-CAM": {"on_each_member's_sign": {"agree": 9, "disagree": 0}, "on_each_pair's_order": {"agree": 30, "disagree": 1, "too_close_to_tell": 5}, "mean_difference": -0.3, "mean_absolute_difference_as_percent_of_the_mean_size": 10.6, "mean_absolute_difference_in_changes_between_members_as_percent_of_their_mean_size": 21.7}}}, {"quantity": "the acceptor level, at which it turns negative, in eV above the valence-band top", "methods_and_checks": ["Each member is one guest atom in a supercell at one k-point, corrected for the cell's size, and usually by a larger cell in r²SCAN, which in narrow gaps has four. With VASP its structures were searched for in PBEsol and relaxed in r²SCAN, with rVV10 where that is named. The hybrids HSE06 and DD-RSH-CAM, in our DFT code, start mainly from those and from each other's, and r²SCAN's levels are set against HSE06's band edges, so the three aren't independent. Spin–orbit coupling is left out. Where an element has several sites, members may be on different ones. A value that isn't settled is left out, and the members' own records have further doubts. On 104 measured levels r²SCAN was 14% of the gap off on average, which passed our mark. It missed on 3d metals on a site and in Ge. On 105 measured levels HSE06 was 13% of the gap off on average, which passed our mark. It missed on 3d metals on a site, on interstitials and in Ge. On 98 measured levels DD-RSH-CAM was 16% of the gap off on average, which passed our mark. It missed on 3d metals on a site, on interstitials, in Ge, on single acceptors, on interstitial hydrogen and on 3d metals. The tests of the method as it's run here weren't blind: the calculation, and our rules for which values count, were refined after results on those cases had been seen, though nothing was fitted to them. In earlier blind tests against measurement, all three passed our mark on hydrogen and missed it on single donors, and r²SCAN passed it on 3d metals and missed it on single acceptors. A level in the gap is never negative, so the tally of signs says nothing here."], "members": [{"member": "ZnO (P6_3mc)", "note": "It rests on a trapped carrier's orbital in r²SCAN. In DD-RSH-CAM a state came from a start with a further trapped hole, which r²SCAN wasn't given.", "r²SCAN": 0.58, "HSE06": 0.28, "DD-RSH-CAM": 1.55}, {"member": "ZnInGaO4 (R3m)", "note": "It rests on a trapped carrier's orbital in r²SCAN. In HSE06 and DD-RSH-CAM a state came from a start with a further trapped hole, which r²SCAN wasn't given.", "r²SCAN": 1.02, "HSE06": 0.73, "DD-RSH-CAM": 2.07}, {"member": "ZnTe (F-43m)", "note": "It rests on a trapped carrier's orbital in r²SCAN+rVV10.", "r²SCAN+rVV10": 0.54, "HSE06": 0.45, "DD-RSH-CAM": 0.64}, {"member": "ZnSe (F-43m)", "note": "It rests on a trapped carrier's orbital in r²SCAN.", "r²SCAN": 0.82, "HSE06": 0.6, "DD-RSH-CAM": 0.94}, {"member": "MgZn7Se8 (F-43m)", "note": "It rests on a trapped carrier's orbital in r²SCAN. A spread carrier makes it less sure in HSE06.", "r²SCAN": 0.78, "HSE06": 0.51, "DD-RSH-CAM": 0.84}, {"member": "Zn2SnO4 (P4_122)", "note": "It rests on a trapped carrier's orbital in r²SCAN.", "r²SCAN": 1.06, "HSE06": 0.67, "DD-RSH-CAM": 1.85}, {"member": "Zn4SeS3 (P-43m)", "note": "It rests on a trapped carrier's orbital in r²SCAN.", "r²SCAN": 0.79, "HSE06": 0.48, "DD-RSH-CAM": 0.85}, {"member": "MgZnSe2 (P-4m2)", "note": "It rests on a trapped carrier's orbital in r²SCAN+rVV10.", "r²SCAN+rVV10": 0.92, "HSE06": 0.49, "DD-RSH-CAM": 0.87}, {"member": "MgZnO2 (Pmc2_1)", "note": "It rests on a trapped carrier's orbital in r²SCAN. In HSE06 and DD-RSH-CAM a state came from a start with a further trapped hole, which r²SCAN wasn't given.", "r²SCAN": 1.46, "HSE06": 0.94, "DD-RSH-CAM": 2.53}, {"member": "ZnS (F-43m)", "note": "It is (+1/−1) in HSE06 and DD-RSH-CAM. It rests on a trapped carrier's orbital in r²SCAN.", "r²SCAN": 0.84, "HSE06": 0.66, "DD-RSH-CAM": 1.12}], "agreement": {"margin": 0.05, "all methods": {"on_each_member's_sign": {"agree": 10, "disagree": 0}, "on_each_pair's_order": {"agree": 28, "disagree": 6, "too_close_to_tell": 11}}, "DD-RSH-CAM against HSE06": {"on_each_member's_sign": {"agree": 10, "disagree": 0}, "on_each_pair's_order": {"agree": 33, "disagree": 6, "too_close_to_tell": 6}, "mean_difference": 0.745, "mean_absolute_difference_as_percent_of_the_mean_size": 128.2, "mean_absolute_difference_in_changes_between_members_as_percent_of_their_mean_size": 283.9}, "r²SCAN against HSE06": {"on_each_member's_sign": {"agree": 8, "disagree": 0}, "on_each_pair's_order": {"agree": 21, "disagree": 0, "too_close_to_tell": 7}, "mean_difference": 0.31, "mean_absolute_difference_as_percent_of_the_mean_size": 50.9, "mean_absolute_difference_in_changes_between_members_as_percent_of_their_mean_size": 52.4}, "r²SCAN+rVV10 against HSE06": {"on_each_member's_sign": {"agree": 2, "disagree": 0}, "on_each_pair's_order": {"agree": 0, "disagree": 0, "too_close_to_tell": 1}, "mean_difference": 0.26, "mean_absolute_difference_as_percent_of_the_mean_size": 55.3, "mean_absolute_difference_in_changes_between_members_as_percent_of_their_mean_size": null}}}, {"quantity": "formation energy from the elements at 0 K, with the Fermi level in mid-gap, in eV", "methods_and_checks": ["The guest comes from its element at 0 K, and any atom that it replaces returns to its own, so no compound limits their chemical potentials. The Fermi level is in the middle of HSE06's gap, and each method has its own lowest charge there. The elements have r²SCAN's structures and magnetic orders in each method, but for weak moments and moves worth under 0.05 eV, and any change that r²SCAN found in a larger supercell is added in each. Unless it's noted otherwise, the r²SCAN and rev-vdW-DF2 values are VASP's, shifted by our DFT code's difference from it on single points in r²SCAN. The HSE06 value comes from the same code and supercells as its levels, with no dispersion forces. The rev-vdW-DF2 value comes from single points in VASP on r²SCAN's structures and spins, at each charge within 0.5 eV of the lowest in r²SCAN. HSE06's and rev-vdW-DF2's formation energies haven't been checked against measurements."], "members": [{"member": "ZnO (P6_3mc)", "note": "In DD-RSH-CAM a state came from a start with a further trapped hole, which r²SCAN wasn't given.", "r²SCAN": 2.51, "HSE06": 2.88, "rev-vdW-DF2": 2.42}, {"member": "ZnInGaO4 (R3m)", "note": "In HSE06 and DD-RSH-CAM a state came from a start with a further trapped hole, which r²SCAN wasn't given.", "r²SCAN": 3.0, "HSE06": 3.24, "rev-vdW-DF2": 2.86}, {"member": "ZnTe (F-43m)", "r²SCAN+rVV10": 0.62, "HSE06": 1.14, "rev-vdW-DF2": 0.62}, {"member": "ZnSe (F-43m)", "r²SCAN": 1.38, "HSE06": 1.75, "rev-vdW-DF2": 1.37}, {"member": "MgZn7Se8 (F-43m)", "r²SCAN": 1.16, "HSE06": 1.53, "rev-vdW-DF2": 1.29}, {"member": "Zn2SnO4 (P4_122)", "r²SCAN": 2.39, "HSE06": 2.56, "rev-vdW-DF2": 2.39}, {"member": "Zn4SeS3 (P-43m)", "r²SCAN": 1.4, "HSE06": 1.75, "rev-vdW-DF2": 1.39}, {"member": "MgZnSe2 (P-4m2)", "r²SCAN+rVV10": 0.81, "HSE06": 1.27, "rev-vdW-DF2": 1.02}, {"member": "MgZnO2 (Pmc2_1)", "note": "In HSE06 and DD-RSH-CAM a state came from a start with a further trapped hole, which r²SCAN wasn't given.", "r²SCAN": 2.81, "HSE06": 3.08, "rev-vdW-DF2": 2.72}, {"member": "ZnS (F-43m)", "r²SCAN": 1.6, "HSE06": 1.93, "rev-vdW-DF2": 1.53}], "agreement": {"margin": 0.1, "all methods": {"on_each_member's_sign": {"agree": 10, "disagree": 0}, "on_each_pair's_order": {"agree": 41, "disagree": 0, "too_close_to_tell": 4}}, "rev-vdW-DF2 against HSE06": {"on_each_member's_sign": {"agree": 10, "disagree": 0}, "on_each_pair's_order": {"agree": 41, "disagree": 0, "too_close_to_tell": 4}, "mean_difference": -0.352, "mean_absolute_difference_as_percent_of_the_mean_size": 16.7, "mean_absolute_difference_in_changes_between_members_as_percent_of_their_mean_size": 13.5}, "r²SCAN against HSE06": {"on_each_member's_sign": {"agree": 8, "disagree": 0}, "on_each_pair's_order": {"agree": 27, "disagree": 0, "too_close_to_tell": 1}, "mean_difference": -0.309, "mean_absolute_difference_as_percent_of_the_mean_size": 13.2, "mean_absolute_difference_in_changes_between_members_as_percent_of_their_mean_size": 10.5}, "r²SCAN+rVV10 against HSE06": {"on_each_member's_sign": {"agree": 2, "disagree": 0}, "on_each_pair's_order": {"agree": 1, "disagree": 0}, "mean_difference": -0.49, "mean_absolute_difference_as_percent_of_the_mean_size": 40.7, "mean_absolute_difference_in_changes_between_members_as_percent_of_their_mean_size": 46.2}}}]}